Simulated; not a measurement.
{"formula": "BaY3Ir", "space_group": "P2_1/m", "property": "Mössbauer parameters", "of": {"nucleus": "193Ir"}, "method": {"name": "r²SCAN", "program": "dft", "known_error": "These runs use the DFT code's usual PAW data, as the ground state did."}, "notes": ["The hyperfine field rests on the calculated magnetic order, leaves out its orbital and dipolar parts, which can be as large, and isn't given as a value. It has hardly been tested at this nucleus, and may be several times off.", "Spin–orbit coupling is left out, which can move the gradients at and beside Ir. In our tests it moved some heavy elements' by next to nothing, and Bi's in Bi₂Se₃ by over half.", "The gradients are those of the magnetic state, whose order, uneven filling of the orbitals or slight distortion can give a site a gradient or an asymmetry that the structure's symmetry forbids."], "caution": "The crystal's structure or ground state is in some doubt; see the notes after the results.", "values": {"sites": {"Ir": {"isomer_shift_mm_per_s": 2.69, "quadrupole_splitting_mm_per_s": -3.8, "Vzz_1e21_V_per_m2": -23.9, "asymmetry": 0.42, "Vzz_axis": "at 84° to its shortest bond (to Y)", "contact_hyperfine_field_T": null}}}, "structure": {"cell": {"a": 9.284, "b": 3.782, "c": 9.726, "beta": 104.53}, "sites": [["Ba", "2e", 0.202, 0.25, 0.0245], ["Y", "2e", 0.5925, 0.25, 0.223], ["Y", "2e", 0.6637, 0.25, 0.5886], ["Y", "2e", 0.9762, 0.25, 0.3486], ["Ir", "2e", 0.2341, 0.25, 0.5857]], "relaxed_in": "r²SCAN", "starting_structure": "a calculated one from the Alexandria database"}, "ground_state": {"method": "r²SCAN", "program": "dft", "energy_above_hull_meV_per_atom": null, "magnetic_order": "antiferromagnetic"}, "notes_on_the_results": {"notes": ["The parameters are for atoms at rest. Velocities are for the γ ray of 73 keV. The splitting has the sign of eQVzz, for the ground level's tabulated quadrupole moment Q of +751 mb (Stone, IAEA, INDC(NDS)-0833, 2021).", "At Ir the calculation gives a contact hyperfine field of size 11.2 T.", "By Löwdin's projections in the DFT code, Ir's d orbitals hold 8.14 electrons, and dxy + dx²−y² − (dxz + dyz)/2 − dz² is +0.03, with z along the axis of Vzz. These counts move charge from anions to cations, so they compare only between sites with like neighbours, and to about 0.03 electron. A positive imbalance makes Vzz more positive, but uneven p orbitals, which aren't counted, often outweigh it.", "The isomer shift is against Ir metal, from the density at the nucleus by a straight line that is fitted to the measured shifts of 7 sites. So few sites make the known error itself unsure, and five of them are complex ions, which we calculated in salts of our own choice.", "The remaining notes are on the crystal's structure and ground state.", "Only some starts reach its moments, and DFT often gives such a metal moments that the real one lacks, so this one's may not be real.", "We don't give the energy above the hull, which is in doubt."]}, "run_times": {"this_property": ["r²SCAN single point with electric field gradients (20 atoms, 288 k-points, spin-polarised): 2.6 min on 16 vCPUs (Intel Xeon).", "r²SCAN single point with electric field gradients on a coarser k-mesh as a check (20 atoms, 162 k-points, spin-polarised): 2.0 min on 16 vCPUs (Intel Xeon).", "r²SCAN single point (20 atoms, 160 k-points, spin-polarised): 12 min on 16 vCPUs (AMD EPYC).", "Together these used 4.5 vCPU-hours."]}}